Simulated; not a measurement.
{"formula": "Ta3CoRu2", "space_group": "Cmmm", "property": "electric field gradients and quadrupole couplings", "method": {"name": "r²SCAN", "program": "dft", "known_error": "In our tests on 74 crystals, none a known magnet or with a U, 83 quadrupole couplings lay typically 10% from the measured ones, but small ones can be far off, and in four salts with nearly degenerate d orbitals Fe's Mössbauer splittings were mostly 1.6 to 3 times too large."}, "notes": ["The gradients are for atoms at rest. Vzz is the tensor's principal value of largest size. A coupling is the size of eQVzz/h, for the isotope's tabulated quadrupole moment Q (Stone, IAEA, INDC(NDS)-0833, 2021). A site's number counts its element's sites in the structure's order.", "Spin–orbit coupling is left out, which can move the gradients at and beside Ta. In our tests it moved some heavy elements' by next to nothing, and Bi's in Bi₂Se₃ by over half.", "The gradients are those of the magnetic state, whose order, uneven filling of the orbitals or slight distortion can give a site a gradient or an asymmetry that the structure's symmetry forbids. Where it makes a site's atoms differ, the largest is given. An NQR line leaves out the hyperfine field of that order, which would split it.", "The remaining notes are on the crystal's structure and ground state.", "r²SCAN puts the magnetic metals Cr, Fe and Co too low in energy beside many of their compounds, so one that has been made can seem unstable, most of all where that element is among its competing phases.", "r²SCAN can give a metal moments that are too large, or that the real one lacks, and can choose the wrong order."], "caution": "Some of these results are doubtful; see the notes after them.", "structure": {"cell": {"a": 4.413, "b": 13.314, "c": 6.248}, "sites": [["Ta", "4k", 0, 0, 0.2493], ["Ta", "8n", 0, 0.3279, 0.2391], ["Co", "4i", 0, 0.1592, 0], ["Ru", "2b", 0.5, 0, 0], ["Ru", "2c", 0.5, 0, 0.5], ["Ru", "4j", 0, 0.1638, 0.5]], "relaxed_in": "r²SCAN", "starting_structure": "a calculated one from the Alexandria database"}, "values": {"sites": {"Ta1": {"Vzz_1e21_V_per_m2": -4.47, "asymmetry": 0.4, "isotope": "181Ta", "quadrupole_coupling_size_MHz": 343, "highest_NQR_line_MHz": 72.3}, "Ta2": {"Vzz_1e21_V_per_m2": 5.11, "asymmetry": 0.86, "isotope": "181Ta", "quadrupole_coupling_size_MHz": 392, "highest_NQR_line_MHz": 77.3}, "Co": {"Vzz_1e21_V_per_m2": 1.11, "asymmetry": 0.02, "Vzz_axis": "along c", "isotope": "59Co", "quadrupole_coupling_size_MHz": 11.3, "highest_NQR_line_MHz": 2.42}, "Ru1": {"Vzz_1e21_V_per_m2": 4.17, "asymmetry": 0.29, "isotope": "101Ru", "quadrupole_coupling_size_MHz": 46.4, "highest_NQR_line_MHz": 13.7}, "Ru2": {"Vzz_1e21_V_per_m2": -1.94, "asymmetry": 0.87, "isotope": "101Ru", "quadrupole_coupling_size_MHz": 21.6, "highest_NQR_line_MHz": 5.84}, "Ru3": {"Vzz_1e21_V_per_m2": -4.96, "asymmetry": 0.26, "isotope": "101Ru", "quadrupole_coupling_size_MHz": 55.2, "highest_NQR_line_MHz": 16.4}}}, "ground_state": {"method": "r²SCAN", "program": "dft", "energy_above_hull_meV_per_atom": 59, "magnetic_order": "antiferromagnetic", "kind_of_order_is_decided_in_this_method": false}, "notes_on_the_results": {"notes": ["By Löwdin's projections, Co's d orbitals hold 7.69 electrons, and dxy + dx²−y² − (dxz + dyz)/2 − dz² is 0.00, with z along the axis of Vzz. These counts move charge from anions to cations, so they compare only between sites with like neighbours, and to about 0.03 electron. A positive imbalance makes Vzz more positive, but uneven p orbitals, which aren't counted, often outweigh it.", "At Ta1, Ta2, Ru1, Ru2 and Ru3, a coarser mesh of k-points may change the gradient by up to a quarter, or by 0.04 × 10²¹ V/m² where it is small.", "Where the asymmetry is near 1, Vzz's sign and axis say little.", "The remaining notes are on the crystal's structure and ground state.", "The magnetic order is undecided, since the lowest states are too close to rank with confidence."]}, "run_times": {"this_property": ["r²SCAN single point with electric field gradients, 2 runs (12 atoms, spin-polarised): 51 s (480 k-points) and 2.6 min (1,050 k-points) on 16 vCPUs (AMD EPYC).", "r²SCAN single point (12 atoms, 480 k-points, spin-polarised): 1.8 min on 16 vCPUs (AMD EPYC).", "Together these used 85 vCPU-minutes."]}}